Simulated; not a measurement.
{"property": "adsorption energy", "adsorbate": "SiH3(NiPr2)", "adsorbate_name": "(diisopropylamino)silane", "adsorbate_formula": "C6H17NSi", "surface": "bare W(110)", "series": ["Adsorption of the monoaminosilanes on bare W(110), changing the amino group", "Adsorption of SiH3(NiPr2) on the close-packed faces of bare metals, changing the metal", "Adsorption of SiH3(NiPr2) on the metals, nitrides and oxides that meet in selective deposition, changing the surface"], "definition": "The energy of the slab with one adsorbate, less those of the relaxed clean slab and the free adsorbate, so that a negative one means binding. It has no zero-point, thermal or spin–orbit term.", "method": "Plane-wave PAW DFT, with a dipole correction and Gaussian smearing of 0.2 eV, extrapolated to none. r²SCAN+rVV10 relaxed the slabs at a cutoff of 570 eV with a Γ-centred 3×3 mesh. rev-vdW-DF2 and vdW-DF2 each relaxed the lowest structure and its references again, with no search of its own (so a looser form may be lower in it) and with the slab scaled to its own lattice, at 510 eV (570 for vdW-DF2). The free adsorbate is in a box, at Γ with 0.01 eV of smearing, relaxed from a conformer that the learned potential OrbMol chose. The DFT code's cutoffs are the middle of a smooth edge, and its single points have its search for lower electronic states. The slab's runs have no spin.", "slab": "The slab was cut from the bulk crystal, with 4 atomic layers. The lowest 2 are held at the bulk's places. Its cell has 64 W, and one adsorbate on one side, which is 0.88 per nm².", "search": "The learned potential PET-MAD with D3 and another learned potential proposed poses from 240 starts and 48 further moves. DFT took a few steps in 12 trials, and went on to relax 4. The search was for the whole molecule, and didn't look for its reactions, whose products may lie much lower. Starts were put in contact, so a barrier may lie between the gas and a structure here.", "known_errors": "Against 16 measured energies of NH₃ and small organic molecules on Cu, Ag, Au and Pt, r²SCAN+rVV10 failed our check. It missed them by 0.22 eV on average (31% of their mean), always binding too strongly, and changes between like cases by 0.22 eV (42%). The other methods' errors in the energies were 11% in rev-vdW-DF2, 34% in vdW-DF2 and 55% in RPBE (4 cases). None of those adsorbates had Si. Against the RPA on its own structures, on Cu, Ru, Mo and TiN, r²SCAN+rVV10 bound molecules more strongly by 0.42 eV on average (44%, in 38 cases), and atoms and radicals by 0.45 eV (12%, in 17). rev-vdW-DF2 did so by 21% and 13%. In 70 random cases, two searches that were at least as thorough as this one differed by over 0.05 eV in five (by up to 1.2 eV, or about 50%), and in a sixth only one of them found a minimum with the molecule whole. So a lower structure is missed in a few per cent or more. In 25 cases, 1.3 to 2 times the area moved the energy by 0.02 eV on average (1%), and 0.19 at most. On ten metallic faces two more held layers moved CO's and O's energies by 0.06 eV on average (2%), and by 0.13 at most.", "doubts": ["Some of these results are doubtful; see the notes after them."], "adsorption_energy_eV": {"r²SCAN+rVV10": -3.7, "rev-vdW-DF2": -3.2, "vdW-DF2": -1.85}, "agreement": "The 3 functionals agree on the sign. They span 1.85 eV, or 50% of r²SCAN+rVV10's value.", "lower_product_from_another_start": {"about": "So in r²SCAN+rVV10 the whole adsorbate is at best metastable. The barrier to this wasn't calculated and may be high, and other products may lie lower.", "binding": "It is split into C6H16NSi (bonded to the surface's W) and H (bonded to the surface's W). Within the adsorbate 1 C–H bond opened.", "energy_from_the_same_zero_eV": {"r²SCAN+rVV10": -4.45, "rev-vdW-DF2": -3.84, "vdW-DF2": -1.79}}, "in_r²SCAN+rVV10": {"geometry": {"about": "A bond here is a distance within 0.4 Å of the sum of two covalent radii, or 0.3 Å with H.", "binding": "Its Si is bonded to 3 W of the surface; 3 of its H are each bonded to 1 W of the surface.", "bonds_to_the_surface": {"adsorbate Si (which had bonds to 3 H and 1 N) to surface W": {"ang": [2.49, 2.52, 2.67], "bond_index_ICOBI": [0.44, 0.39, 0.24]}, "adsorbate H (which had bonds to 1 Si) to surface W": {"ang": [1.79, 1.8, 1.83], "bond_index_ICOBI": [0.36, 0.33, 0.36]}}, "height_of_its_lowest_Si_over_the_outermost_W_ang": 1.9, "its_most_changed_bonds_free_and_adsorbed_ang": {"Si–H": [[1.485, 1.77], [1.495, 1.771], [1.484, 1.705]], "Si–N": [[1.715, 1.702]]}, "largest_move_in_the_slab_but_for_H_ang": {"W": 0.1}, "shortest_distance_to_its_periodic_images_ang": 5.32}, "parts_of_the_energy_eV": {"straining_the_slab": 0.17, "straining_the_adsorbate": 2.8, "between_its_periodic_images_without_the_slab": -0.01, "joining_the_two_in_those_shapes": -6.66}, "rVV10's_term_within_the_whole_eV": -0.65, "bader_charges_e": {"net_on_the_adsorbate's_atoms": -0.65, "at_its_closest_bonds_before_and_after": {"adsorbate H (which had bonds to 1 Si)": [-0.7, -0.52], "adsorbate Si (which had bonds to 3 H and 1 N)": [2.9, 1.77], "surface W": [-0.06, 0.15]}}, "dipole_of_the_free_adsorbate_debye": 1.41, "work_function_clean_and_covered_eV": [4.99, 4.15], "d_band_centre_of_the_clean_site_from_the_fermi_level_eV": {"W": 0.0}, "other_relaxed_structures": [{"binding": "Its Si is bonded to 3 W of the surface; 3 of its H are each bonded to 1 W of the surface; its N is bonded to 1 W of the surface.", "closest_bonds": ["adsorbate Si (which had bonds to 3 H and 1 N) to surface W, 2.54 Å", "adsorbate Si (which had bonds to 3 H and 1 N) to surface W, 2.55 Å"], "energy_from_the_same_zero_eV": -3.57}], "structure": {"about": "In Å, from the slab's nearest atom, with z along the outward normal.", "cell_ang": [[10.951, 0.0, 0.0], [-3.65, 10.325, 0.0], [0.0, 0.0, 28.0]], "adsorbate": ["Si -1.23 -1.08 1.87", "H -2.70 -0.09 1.86", "H -2.07 -2.56 1.78", "H -0.30 0.41 1.72", "C 1.17 -1.39 4.91", "C 0.22 -0.48 4.14", "C -0.26 0.70 4.97", "N -0.90 -1.22 3.54", "C -1.74 -2.01 4.47", "C -3.23 -1.71 4.31", "C -1.46 -3.51 4.38", "H 0.69 -1.83 5.79", "H 1.54 -2.19 4.28", "H 2.03 -0.81 5.26", "H 0.80 -0.07 3.30", "H -0.86 0.37 5.82", "H -0.88 1.37 4.36", "H 0.58 1.27 5.36", "H -1.45 -1.68 5.47", "H -3.61 -2.04 3.34", "H -3.42 -0.64 4.40", "H -3.80 -2.23 5.08", "H -0.40 -3.72 4.49", "H -2.00 -4.04 5.17", "H -1.79 -3.92 3.42"], "nearest_atoms_of_the_slab": ["W 0.00 0.00 0.00", "W -1.87 -2.64 -0.01", "W -2.83 0.00 0.04", "W -0.96 2.58 -0.05", "W -4.62 -2.61 -0.06", "W 0.89 -2.60 -0.01", "W -5.52 -0.03 -0.03", "W -3.69 2.57 -0.03", "W -0.93 -5.21 -0.04", "W 1.80 2.56 -0.05", "W 2.73 -0.03 -0.04", "W -3.69 -5.19 -0.05"]}}, "as_the_other_functionals_relaxed_it": {"rev-vdW-DF2": {"lattice_longer_by_percent": 0.3, "bond_from_its_Si_to_W_ang": 2.5}, "vdW-DF2": {"lattice_longer_by_percent": 2.7, "bond_from_its_Si_to_W_ang": 2.57}}, "orbital_levels_from_the_vacuum_eV": {"about": "An empty level within 1.2 eV of the vacuum is left out.", "r²SCAN+rVV10": {"free_adsorbate": {"highest_filled": -5.15}}}, "notes_on_the_results": {"doubts": ["It counts as whole, but has 2 Si–H bonds stretched by over 18%, and so has gone part of the way to a reaction."]}, "runs_below": "They are those on the slab with its adsorbate, and any that ran out of memory. The references' had like inputs, and are left out with their warnings. The first steps were stopped after six on purpose, which the DFT code can call a failure.", "run_times": ["relaxations with a learned potential, and not DFT (89 atoms): 31 s on one shared H100.", "search for poses with the learned potential PET-MAD-S 1.6.0 and D3 (89 atoms): 900 s on 16 vCPUs (Intel Xeon).", "r²SCAN+rVV10 first steps from several poses in the DFT code, 4 runs (89 atoms): 872 to 4,160 s each on 8 vCPUs (AMD EPYC, Intel Xeon).", "r²SCAN+rVV10 relaxation, 3 runs (89 atoms): 414 to 1,246 s each on 8 vCPUs (AMD EPYC).", "run in the DFT code that needed more memory, 2 runs: 329 to 449 s each on 8 vCPUs (AMD EPYC).", "r²SCAN+rVV10 single point (89 atoms): 552 s on 16 vCPUs (AMD EPYC).", "r²SCAN+rVV10 single point, 2 runs (89 atoms): 554 to 822 s each on 8 vCPUs (AMD EPYC, Intel Xeon).", "rev-vdW-DF2 relaxation, 2 runs (89 atoms): 254 to 1,411 s each on 8 vCPUs (AMD EPYC).", "rev-vdW-DF2 single point, 2 runs (89 atoms): 105 to 107 s each on 8 vCPUs (AMD EPYC).", "vdW-DF2 relaxation, 2 runs (89 atoms): 998 to 1,350 s each on 8 vCPUs (AMD EPYC).", "vdW-DF2 single point, 2 runs (89 atoms): 65 to 89 s each on 16 vCPUs (AMD EPYC)."]}